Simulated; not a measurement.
{"formula": "KV3O8", "space_group": "P2_1/m", "property": "orbital make-up of the electronic states", "method": {"name": "r²SCAN, with Löwdin's projections of the states", "program": "our DFT code", "known_error": "In our tests on 61 crystals, our DFT code and VASP agreed within 0.05 eV on a centre and 1 point on a share nine times in ten, but another choice of orbitals often changes a share by 10 to 60% of itself, and typically moves a centre by 0.1 eV, or by 0.3 for an early metal's d and 0.7 for a metal's p."}, "notes": ["Our DFT code projects the states on free atoms' orbitals, made orthogonal by Löwdin's method, and our own script averages over energy, so counts and shares are approximate.", "A shell's centre is the mean energy of the middle 80% of its filled states, over all its element's atoms, and its marks are the means around their 10% and 90% points. Its count includes its share of the bonds, so a formally empty shell has one too.", "What a shell has below the lowest energy that is counted, as in the 2s bands of N, O and F, is left out, so its count can be short.", "Energies are from the valence-band top, and states are counted down to −12 eV, or −17 for K 3p. A shell may have gaps between its marks, so its centre is a mean and needn't be a level. Weight in a distant band can pull a mark far out, and the centre too.", "The shares of the highest filled and the lowest empty state are means over any states that are degenerate with them. Those within 0.3 eV can differ, since a flatter band nearby can outweigh that state.", "The rest of the states lies in shells that aren't named, such as most elements' outer s, or in no orbital, as between the atoms. Most metals' empty p shells aren't projected on, so their neighbours' counts and shares take in part of that weight.", "The remaining notes are on the crystal's structure and ground state.", "In our tests on thirteen oxides of pentavalent V, the gap in r²SCAN was from 13% narrower than the measured one to 30% wider, and more often wider."], "structure": {"cell": {"a": 5.001, "b": 8.396, "c": 7.702, "beta": 98.37}, "sites": [["K", "2e", 0.0387, 0.25, 0.4395], ["V", "2e", 0.0735, 0.25, 0.9268], ["V", "4f", 0.4463, 0.5543, 0.1879], ["O", "2e", 0.4068, 0.25, 0.739], ["O", "2e", 0.8901, 0.25, 0.0789], ["O", "4f", 0.1226, 0.6003, 0.2319], ["O", "4f", 0.3179, 0.0877, 0.9942], ["O", "4f", 0.4205, 0.5652, 0.6638]], "relaxed_in": "r²SCAN", "starting_structure": "a calculated one from the Materials Project"}, "values": {"filled_shells": {"K 3p": {"electrons_per_atom": 6.0, "centre_eV": -10.82, "lower_mark_eV": -10.9, "upper_mark_eV": -10.7}, "V 3d": {"electrons_per_atom": 2.9, "centre_eV": -3.16, "lower_mark_eV": -4.6, "upper_mark_eV": -1.4}, "O 2p": {"electrons_per_atom": 4.7, "centre_eV": -2.23, "lower_mark_eV": -4.3, "upper_mark_eV": -0.5}}, "shares_within_0.3_eV_of_the_valence_band_top_percent": {"O 2p": 95, "V 3d": 4, "the rest": 1}, "shares_within_0.3_eV_of_the_conduction_band_bottom_percent": {"V 3d": 81, "O 2p": 17, "the rest": 2}, "shares_of_the_highest_filled_state_percent": {"O 2p": 93, "V 3d": 6, "the rest": 1}, "shares_of_the_lowest_empty_state_percent": {"V 3d": 84, "O 2p": 14, "the rest": 2}}, "ground_state": {"method": "r²SCAN", "program": "our DFT code", "energy_above_hull_meV_per_atom": 0, "magnetic_order": "none"}, "notes_on_the_results": {"notes": ["The highest energy at which K 3p holds most of the states is −10.72 eV, and the next band begins 5.60 eV above that."]}, "run_times": {"this_property": ["Our DFT code, r²SCAN single point with density of states (24 atoms, 60 k-points, 616-point k-mesh for the density of states): 42 s on 16 vCPUs (AMD EPYC)."]}}